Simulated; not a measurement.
{"formula": "CdInPS", "space_group": "R3m", "property": "band gap", "method": {"name": "HSE06, without phonons or spin–orbit coupling, but for the values that name the coupling", "program": "dft", "known_error": "In our tests on 150 semiconductors to which it gave 1 to 4 eV, HSE06 missed the measured gap by 0.3 eV on average, and was up to about 1 eV too narrow in ionic ones."}, "values": {"band_gap_eV": 1.58, "gap_type": "direct", "valence_top_at": "Γ", "conduction_bottom_at": "Γ", "least_direct_gap_eV": 1.58, "band_gap_with_spin_orbit_eV": 1.54}, "structure": {"cell": {"a": 4.146, "c": 20.379}, "sites": [["Cd", "3a", 0, 0, 0], ["In", "3a", 0, 0, 0.4965], ["P", "3a", 0, 0, 0.1241], ["S", "3a", 0, 0, 0.6206]], "relaxed_in": "r²SCAN+rVV10", "starting_structure": "a calculated one, made by putting other elements into a structure from the Materials Project or the Crystallography Open Database and relaxing it with the learned potential PET-OMat"}, "ground_state": {"method": "r²SCAN+rVV10", "program": "dft", "energy_above_hull_meV_per_atom": 12, "band_gap_eV": 1.14, "magnetic_order": "none"}, "notes_on_the_results": {"notes": ["The gap with spin–orbit coupling is HSE06's, less the 0.04 eV that the coupling takes from the gap in r²SCAN on this structure."]}, "run_times": {"this_property": ["HSE06 single point (4 atoms, 196 k-points): 27 s on 16 vCPUs (Intel Xeon).", "r²SCAN single point, 2 runs (4 atoms): 3 s (108 k-points) and 7 s (392 k-points) on 4 vCPUs.", "r²SCAN single point with band energies, 2 runs (4 atoms, 108 k-points): 4 s (bands at 3 k-points) and 8 s (bands at 68 k-points) on 4 vCPUs (Intel Xeon).", "r²SCAN+SOC single point with band energies (4 atoms, 108 k-points, with a search for the band edges): 20 s on 16 vCPUs (AMD EPYC).", "Together these used 14 vCPU-minutes.", "Of these, the runs added for a study of the band edges with spin–orbit coupling used 6.8 vCPU-minutes."]}}